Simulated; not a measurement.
{"formula": "NbON", "space_group": "P1", "property": "orbital make-up of the electronic states", "method": {"name": "r²SCAN, with Löwdin's projections of the states", "program": "our DFT code", "known_error": "In our tests on 61 crystals, our DFT code and VASP agreed within 0.05 eV on a centre and 1 point on a share nine times in ten, but another choice of orbitals often changes a share by 10 to 60% of itself, and typically moves a centre by 0.1 eV, or by 0.3 for an early metal's d and 0.7 for a metal's p."}, "notes": ["Our DFT code projects the states on free atoms' orbitals, made orthogonal by Löwdin's method, and our own script averages over energy, so counts and shares are approximate.", "A shell's centre is the mean energy of the middle 80% of its filled states, over all its element's atoms, and its marks are the means around their 10% and 90% points. Its count includes its share of the bonds, so a formally empty shell has one too.", "What a shell has below the lowest energy that is counted, as in the 2s bands of N, O and F, is left out, so its count can be short.", "Energies are from the valence-band top, and states are counted down to −12 eV. A shell may have gaps between its marks, so its centre is a mean and needn't be a level. Weight in a distant band can pull a mark far out, and the centre too.", "The shares of the highest filled and the lowest empty state are means over any states that are degenerate with them. Those within 0.3 eV can differ, since a flatter band nearby can outweigh that state.", "The rest of the states lies in shells that aren't named, such as most elements' outer s, or in no orbital, as between the atoms. Most metals' empty p shells aren't projected on, so their neighbours' counts and shares take in part of that weight.", "The remaining notes are on the crystal's structure and ground state.", "The gap in r²SCAN is typically 20 to 30% too narrow, by our tests."], "structure": {"cell": {"a": 4.985, "b": 5.209, "c": 10.093, "alpha": 89.81, "beta": 89.99, "gamma": 80.16}, "sites": [["Nb", "1a", 0, 0, 0], ["Nb", "1a", 0.0003, 0.5061, 0.703], ["Nb", "1a", 0.4097, 0.4407, 0.952], ["Nb", "1a", 0.4122, 0.9421, 0.7508], ["Nb", "1a", 0.4166, 0.4317, 0.451], ["Nb", "1a", 0.423, 0.95, 0.2552], ["Nb", "1a", 0.9875, 0.0108, 0.5025], ["Nb", "1a", 0.9906, 0.4995, 0.1972], ["O", "1a", 0.1469, 0.7506, 0.3521], ["O", "1a", 0.6367, 0.574, 0.3148], ["O", "1a", 0.6433, 0.0717, 0.8874], ["O", "1a", 0.644, 0.5725, 0.8162], ["O", "1a", 0.7626, 0.3681, 0.0662], ["O", "1a", 0.7632, 0.3711, 0.5695], ["O", "1a", 0.7638, 0.8701, 0.1359], ["O", "1a", 0.7644, 0.8738, 0.6396], ["N", "1a", 0.1419, 0.2549, 0.3485], ["N", "1a", 0.1487, 0.2478, 0.8497], ["N", "1a", 0.1497, 0.7478, 0.8524], ["N", "1a", 0.2529, 0.6927, 0.098], ["N", "1a", 0.2565, 0.6999, 0.5944], ["N", "1a", 0.2585, 0.1962, 0.1034], ["N", "1a", 0.2581, 0.2001, 0.6057], ["N", "1a", 0.6458, 0.0719, 0.3871]], "relaxed_in": "r²SCAN", "starting_structure": "a calculated one from the Materials Project"}, "values": {"filled_shells": {"Nb 4d": {"electrons_per_atom": 2.6, "centre_eV": -4.04, "lower_mark_eV": -6.0, "upper_mark_eV": -1.3}, "O 2p": {"electrons_per_atom": 4.8, "centre_eV": -3.64, "lower_mark_eV": -5.9, "upper_mark_eV": -1.3}, "N 2p": {"electrons_per_atom": 4.0, "centre_eV": -2.59, "lower_mark_eV": -5.4, "upper_mark_eV": -0.6}}, "shares_within_0.3_eV_of_the_valence_band_top_percent": {"N 2p": 64, "O 2p": 20, "Nb 4d": 12, "the rest": 3}, "shares_within_0.3_eV_of_the_conduction_band_bottom_percent": {"Nb 4d": 82, "N 2p": 8, "O 2p": 6, "the rest": 3}, "shares_of_the_highest_filled_state_percent": {"N 2p": 61, "O 2p": 24, "Nb 4d": 12, "the rest": 3}, "shares_of_the_lowest_empty_state_percent": {"Nb 4d": 84, "N 2p": 10, "O 2p": 3, "the rest": 4}}, "ground_state": {"method": "r²SCAN", "program": "our DFT code", "energy_above_hull_meV_per_atom": 25, "magnetic_order": "none"}, "notes_on_the_results": {"notes": ["The remaining notes are on the crystal's structure and ground state.", "The crystal lies 25 meV per atom above another structure of this formula, a measured one (COD 1525453) in space group P2_1/c."]}, "run_times": {"this_property": ["Our DFT code, r²SCAN single point with density of states (24 atoms, 75 k-points, 726-point k-mesh for the density of states): 2.5 min on 16 vCPUs (AMD EPYC)."]}}